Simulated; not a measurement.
{"formula": "ScCu4Ga2", "space_group": "R-3m", "property": "optical response and colour of a metal", "method": {"name": "r²SCAN", "program": "dft", "known_error": "In our tests on 21 metals, its reflectance near 633 nm missed the measured one by 4 percentage points in the median, but by 19 to 28 in copper, TiN and AuAl₂, and in an earlier test by 38 in VN."}, "notes": ["The spectrum is that of independent particles, without local fields or spin–orbit coupling. The free electrons' damping isn't calculated, but taken as 0.1 eV. The transitions between bands are smeared by 0.1 eV, and their lifetimes, which would smooth peaks and dips, are left out.", "A reflectance is a flat surface's at normal incidence, and the colour is that of its mirror reflection in daylight. They and ε are means over polarisations. The film is free-standing and has that mean ε, and the sunlight is AM1.5G. The sphere is far smaller than the wavelength, and a value for a range is a mean over photon energy.", "r²SCAN puts the filled d bands of Cu too high, so any transitions from them begin too low, in a true metal by some tenths of an eV.", "The lowest plasmon is taken as the first energy at which ε₁ rises through zero with an ε₂ under 2, or under 5 if that zero is sharp. The strongest peak of energy loss can lie far higher. Over 8 eV ε₁ often grazes zero, so the plasmon can be many eV wide, and another zero could have counted. Its energy hasn't been tested against measurement."], "structure": {"cell": {"a": 4.079, "c": 20.987}, "sites": [["Sc", "3a", 0, 0, 0], ["Cu", "6c", 0, 0, 0.1395], ["Cu", "6c", 0, 0, 0.438], ["Ga", "6c", 0, 0, 0.257]], "relaxed_in": "r²SCAN", "starting_structure": "a calculated one from the Alexandria database"}, "values": {"unscreened_plasma_energy_of_free_electrons_eV": 5.59, "least_unscreened_plasma_energy_over_polarisations_eV": 4.98, "polarisation_of_plasmon_and_onset": "across c", "lowest_plasmon_eV": 14.28, "interband_onset_eV": null, "reflectance_percent": {"450 nm": 45, "550 nm": 58, "633 nm": 74, "650 nm": 76}, "permittivity_at_633_nm": {"ε1": -12, "ε2": 8.6}, "interband_ε2": {"0.5 eV": 107, "0.75 eV": 64, "1 eV": 42, "1.25 eV": 31, "1.5 eV": 16, "2 eV": 7.9, "3 eV": 8.8, "5 eV": 8.4}, "plasmonic_quality_−ε1/ε2_at_633_nm": 1.4, "colour_CIELAB": {"L*": 82, "a*": 5, "b*": 15, "C*": 16}, "sunlight_absorbed_by_an_opaque_piece_percent": 29, "daylight_through_a_10_nm_film_percent": 41, "width_of_hyperbolic_range_eV": 0.0, "absorption_of_a_small_sphere_in_water_um2_per_um3": {"400 to 700 nm": 26, "700 to 1350 nm": 2.9}, "mean_interband_ε2_from_800_to_2500_nm": 49}, "ground_state": {"method": "r²SCAN", "program": "dft", "energy_above_hull_meV_per_atom": 74, "magnetic_order": "none"}, "notes_on_the_results": {"notes": ["The free electrons' plasma energy is 5.59 eV (5.9 across c and 5.0 along c). The plasmon is given for light polarised across c, where the crystal conducts best. With the transitions between bands, the lowest plasmon lies at 14.28 eV, where that polarisation's ε₁ rises through zero and ε₂, with the free electrons' part, is 0.71.", "For light polarised across c, the ε₂ of the transitions between bands is already over 1 at 0.3 eV, the lowest energy that is looked at, so no onset is given. A clear window, in which it stays under 1 just above the plasmon, is looked for only where the plasmon lies under 5 eV.", "The absorption of a small sphere of it in water has no strong, clear peak between 0.5 and 5 eV, but rises to 64 μm² per μm³ by 5 eV. The sphere's plasmon needs ε₁ near −3.5 and a small ε₂.", "From 3.56 eV to 4.71 eV, ε₁ is negative for one polarisation and positive for another. But to count as hyperbolic it has to be larger in size than ε₂ in both, and no such range is 0.05 eV wide. Within that stretch it comes nearest at 4.43 eV, where ε is −1.5 + 9.1i across c and 1.4 + 8.7i along c."]}, "run_times": {"this_property": ["r²SCAN single point with independent-particle optics (7 atoms, 784 k-points, 95 bands, k·p interpolation between the k-points): 79 s on 4 vCPUs (AMD EPYC)."]}}